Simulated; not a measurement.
{"formula": "Pd4AuAl", "space_group": "Cmmm", "property": "optical response and colour of a metal", "method": {"name": "r²SCAN", "program": "dft", "known_error": "In our tests on 21 metals, its reflectance near 633 nm missed the measured one by 4 percentage points in the median, but by 19 to 28 in copper, TiN and AuAl₂, and in an earlier test by 38 in VN."}, "notes": ["The spectrum is that of independent particles, without local fields or spin–orbit coupling. The free electrons' damping isn't calculated, but taken as 0.1 eV. The transitions between bands are smeared by 0.1 eV, and their lifetimes, which would smooth peaks and dips, are left out.", "A reflectance is a flat surface's at normal incidence, and the colour is that of its mirror reflection in daylight. They and ε are means over polarisations. The film is free-standing and has that mean ε, and the sunlight is AM1.5G. The sphere is far smaller than the wavelength, and a value for a range is a mean over photon energy.", "The lowest plasmon is taken as the first energy at which ε₁ rises through zero with an ε₂ under 2, or under 5 if that zero is sharp."], "values": {"unscreened_plasma_energy_of_free_electrons_eV": 5.27, "least_unscreened_plasma_energy_over_polarisations_eV": 4.52, "polarisation_of_plasmon_and_onset": "along a", "lowest_plasmon_eV": null, "interband_onset_eV": null, "reflectance_percent": {"450 nm": 53, "550 nm": 58, "633 nm": 62, "650 nm": 63}, "permittivity_at_633_nm": {"ε1": -8.3, "ε2": 18}, "interband_ε2": {"0.5 eV": 56, "0.75 eV": 45, "1 eV": 38, "1.25 eV": 29, "1.5 eV": 23, "2 eV": 17, "3 eV": 11, "5 eV": 4.9}, "plasmonic_quality_−ε1/ε2_at_633_nm": 0.46, "colour_CIELAB": {"L*": 81, "a*": 1, "b*": 5, "C*": 5}, "sunlight_absorbed_by_an_opaque_piece_percent": 35, "daylight_through_a_10_nm_film_percent": 27, "width_of_hyperbolic_range_eV": 0.0, "absorption_of_a_small_sphere_in_water_um2_per_um3": {"400 to 700 nm": 19, "700 to 1350 nm": 4.8}, "mean_interband_ε2_from_800_to_2500_nm": 37}, "structure": {"cell": {"a": 4.053, "b": 11.122, "c": 4.014}, "sites": [["Pd", "4i", 0, 0.3371, 0], ["Pd", "4j", 0, 0.1633, 0.5], ["Au", "2a", 0, 0, 0], ["Al", "2c", 0.5, 0, 0.5]], "relaxed_in": "r²SCAN", "starting_structure": "a calculated one from the Alexandria database"}, "ground_state": {"method": "r²SCAN", "program": "dft", "energy_above_hull_meV_per_atom": 53, "magnetic_order": "none"}, "notes_on_the_results": {"notes": ["The free electrons' plasma energy is 5.27 eV (5.7 along a, 5.5 along b and 4.5 along c). The plasmon is given for light polarised along a, where the crystal conducts best. That polarisation's ε₁ first rises through zero at 5.43 eV, but with an ε₂ of 5.2 that is too damped to count as a plasmon. That polarisation has no plasmon up to 24 eV.", "For light polarised along a, the ε₂ of the transitions between bands is already over 1 at 0.3 eV, the lowest energy that is looked at, so no onset is given.", "At 633 nm, depending on the polarisation, it reflects 60% along a, 66% along b and 61% along c, a contrast of 6 points.", "The absorption of a small sphere of it in water has no strong, clear peak between 0.5 and 5 eV, but rises to 85 μm² per μm³ by 5 eV. The sphere's plasmon needs ε₁ near −3.5 and a small ε₂.", "From 6.13 eV to 7.09 eV, ε₁ is negative for one polarisation and positive for another, and that is the widest of several such stretches. But to count as hyperbolic it has to be larger in size than ε₂ in both, and no such range is 0.05 eV wide. Within that stretch it comes nearest at 6.92 eV, where ε is −0.10 + 4.3i along a, 0.61 + 3.6i along b and 0.13 + 4.1i along c."]}, "run_times": {"this_property": ["r²SCAN single point with independent-particle optics (6 atoms, 672 k-points, 336-point k-mesh for the optics, 97 bands, k·p interpolation between the k-points): 54 s on 4 vCPUs (Intel Xeon)."]}}